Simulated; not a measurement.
{"formula": "Ti4Pt2Zn5", "space_group": "P2/m", "property": "electric field gradients and quadrupole couplings", "method": {"name": "r²SCAN", "program": "dft", "known_error": "These runs use the DFT code's usual PAW data, as the ground state did."}, "notes": ["The gradients are for atoms at rest. Vzz is the tensor's principal value of largest size. A coupling is the size of eQVzz/h, for the isotope's tabulated quadrupole moment Q (Stone, IAEA, INDC(NDS)-0833, 2021). A site's number counts its element's sites in the structure's order.", "Spin–orbit coupling is left out, which can move the gradients at and beside Pt. In our tests it moved some heavy elements' by next to nothing, and Bi's in Bi₂Se₃ by over half.", "We haven't compared a gradient at Pt with measurement, so the known error doesn't cover it.", "The gradients are those of the magnetic state, whose order, uneven filling of the orbitals or slight distortion can give a site a gradient or an asymmetry that the structure's symmetry forbids. Where it makes a site's atoms differ, the largest is given. An NQR line leaves out the hyperfine field of that order, which would split it.", "The remaining notes are on the crystal's structure and ground state.", "r²SCAN can give a metal moments that are too large, or that the real one lacks, and can choose the wrong order."], "caution": "Some of these results are doubtful; see the notes after them.", "values": {"sites": {"Ti1": {"Vzz_1e21_V_per_m2": 1.92, "asymmetry": 0.79, "isotope": "49Ti", "quadrupole_coupling_size_MHz": 11.4, "highest_NQR_line_MHz": 2.29}, "Ti2": {"Vzz_1e21_V_per_m2": 2.35, "asymmetry": 0.33, "isotope": "49Ti", "quadrupole_coupling_size_MHz": 14.1, "highest_NQR_line_MHz": 2.98}, "Pt": {"Vzz_1e21_V_per_m2": -9.07, "asymmetry": 0.33, "Vzz_axis": "at 75° to its shortest bond (to Zn)"}, "Zn1": {"Vzz_1e21_V_per_m2": -8.58, "asymmetry": 0.56, "isotope": "67Zn", "quadrupole_coupling_size_MHz": 25.3, "highest_NQR_line_MHz": 7.2}, "Zn2": {"Vzz_1e21_V_per_m2": -6.03, "asymmetry": 0.87, "isotope": "67Zn", "quadrupole_coupling_size_MHz": 17.8, "highest_NQR_line_MHz": 4.81}, "Zn3": {"Vzz_1e21_V_per_m2": 5.3, "asymmetry": 0.86, "isotope": "67Zn", "quadrupole_coupling_size_MHz": 15.6, "highest_NQR_line_MHz": 4.24}}}, "structure": {"cell": {"a": 6.757, "b": 2.789, "c": 9.071, "beta": 93.5}, "sites": [["Ti", "2m", 0.2243, 0, 0.5465], ["Ti", "2m", 0.3532, 0, 0.1065], ["Pt", "2n", 0.4389, 0.5, 0.3531], ["Zn", "1b", 0, 0.5, 0], ["Zn", "2n", 0.0587, 0.5, 0.2892], ["Zn", "2n", 0.2892, 0.5, 0.8368]], "relaxed_in": "r²SCAN", "starting_structure": "a calculated one from the Alexandria database"}, "ground_state": {"method": "r²SCAN", "program": "dft", "energy_above_hull_meV_per_atom": 107, "magnetic_order": "ferrimagnetic"}, "notes_on_the_results": {"notes": ["By Löwdin's projections in the DFT code, Pt's d orbitals hold 8.99 electrons, and dxy + dx²−y² − (dxz + dyz)/2 − dz² is +0.02, with z along the axis of Vzz. These counts move charge from anions to cations, so they compare only between sites with like neighbours, and to about 0.03 electron. A positive imbalance makes Vzz more positive, but uneven p orbitals, which aren't counted, often outweigh it.", "The gradient at Pt is what is left of large parts that cancel.", "At Ti1, Ti2, Zn1, Zn2 and Zn3, a coarser mesh of k-points may change the gradient by up to a quarter, or by 0.04 × 10²¹ V/m² where it is small.", "Where the asymmetry is near 1, Vzz's sign and axis say little."]}, "run_times": {"this_property": ["r²SCAN single point with electric field gradients (11 atoms, 1,120 k-points, spin-polarised): 1.8 min on 16 vCPUs (Intel Xeon).", "r²SCAN single point with electric field gradients on a coarser k-mesh as a check (11 atoms, 520 k-points, spin-polarised): 74 s on 16 vCPUs (Intel Xeon).", "r²SCAN single point (11 atoms, 576 k-points, spin-polarised): 71 s on 16 vCPUs (AMD EPYC).", "Together these used 68 vCPU-minutes."]}}